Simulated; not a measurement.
{"material": "amorphous Fe₇₂Co₁₈P₁₀", "nominal_atomic_percent": {"Co": 18.0, "Fe": 72.0, "P": 10.0}, "how_its_cells_were_made": "The learned potential PET-OMat-S 1.0 cooled 4 melts of about 100 atoms (starting temperature 1600 to 1700 K) at 18 to 19 K/ps, with its pressure corrected to DFT's, to 45% of their starting temperature, and then to 300 K in a few ps. VASP, in r²SCAN at one k-point, with collinear spin from a ferromagnetic start, then relaxed each glass's atoms and volume at 0 K. So fast a quench leaves more disorder than a real glass has, and the composition may really crystallise or unmix.", "cell": "Number 4 of 4. One cell's values scatter about the glass's.", "atoms_in_the_cell": {"Co": 18, "Fe": 72, "P": 10}, "structure": {"method": "A learned potential's quench, relaxed in r²SCAN by VASP.", "cubic_cell_side_angstrom": 10.578, "positions_angstrom": {"Co": [[0.63, 9.77, 9.61], [1.74, 7.01, 6.34], [1.41, 9.84, 1.61], [3.82, 8.05, 7.81], [5.22, 8.35, 0.85], [2.97, 7.92, 1.7], [9.74, 10.38, 5.89], [9.65, 6.38, 5.58], [7.19, 9.03, 3.0], [3.85, 10.21, 1.55], [8.86, 8.57, 9.35], [2.61, 4.26, 3.65], [5.92, 5.79, 7.3], [6.1, 3.33, 6.5], [3.04, 6.93, 10.12], [8.51, 0.83, 2.09], [8.1, 0.2, 10.05], [4.76, 2.07, 1.2]], "Fe": [[3.28, 4.34, 10.25], [7.56, 2.5, 0.49], [3.7, 2.12, 9.22], [4.48, 6.89, 5.72], [1.34, 7.6, 8.59], [3.11, 8.84, 5.62], [10.05, 8.38, 7.32], [0.77, 7.62, 0.31], [7.93, 4.79, 6.26], [9.43, 6.25, 9.65], [9.73, 3.76, 5.29], [7.58, 4.41, 8.75], [6.07, 9.49, 9.37], [9.67, 3.84, 10.28], [1.62, 1.1, 8.49], [3.71, 0.51, 5.27], [6.82, 6.92, 4.89], [10.54, 5.54, 7.6], [9.82, 0.4, 8.15], [2.51, 6.87, 4.07], [8.97, 7.4, 3.55], [0.3, 1.18, 2.25], [10.3, 5.51, 1.44], [6.94, 6.78, 9.82], [4.46, 10.39, 7.73], [7.59, 0.23, 4.6], [9.71, 9.64, 0.98], [1.12, 5.29, 9.81], [0.37, 5.45, 3.71], [8.28, 5.14, 3.61], [3.9, 4.54, 5.8], [2.81, 1.58, 2.93], [1.21, 3.46, 1.49], [5.22, 0.2, 3.4], [6.24, 8.11, 7.43], [2.28, 1.18, 0.44], [4.55, 5.66, 3.43], [4.79, 2.77, 4.08], [10.24, 1.44, 10.53], [9.54, 1.54, 4.3], [8.33, 1.99, 6.63], [2.18, 5.73, 1.68], [3.0, 5.74, 7.86], [8.26, 8.64, 5.55], [0.65, 7.78, 2.64], [0.41, 8.34, 4.99], [7.88, 5.05, 0.84], [6.19, 1.77, 8.7], [9.67, 9.76, 3.48], [2.92, 9.31, 9.86], [6.73, 6.77, 2.25], [4.79, 6.01, 1.04], [4.82, 8.18, 3.35], [6.28, 4.09, 2.39], [9.32, 3.29, 2.35], [1.23, 0.21, 4.46], [0.5, 1.75, 6.28], [6.3, 0.11, 1.09], [2.23, 3.48, 7.72], [4.79, 3.98, 8.25], [5.71, 9.28, 5.43], [1.37, 4.66, 5.8], [2.56, 2.5, 5.42], [10.33, 3.12, 8.03], [1.45, 9.81, 7.04], [0.82, 2.88, 3.88], [5.96, 1.09, 6.01], [5.69, 3.96, 10.49], [8.23, 6.83, 7.52], [7.48, 10.21, 7.35], [7.49, 2.82, 4.42], [8.93, 7.36, 1.18]], "P": [[7.4, 8.77, 0.55], [4.56, 0.39, 10.2], [8.48, 2.16, 9.0], [4.14, 2.14, 6.98], [3.89, 3.95, 1.89], [1.37, 2.96, 9.8], [4.88, 6.05, 9.28], [6.13, 4.74, 4.78], [2.89, 9.57, 3.45], [6.6, 1.87, 2.54]]}}, "density": {"method": "The volume that VASP's r²SCAN gave after the learned potential's quench.", "known_error": "Against 31 measured amorphous metals it was 3% high on average, and its root-mean-square error in a change was 9%.", "g_per_cm3": 7.56}}